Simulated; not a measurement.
{"formula": "Ag2HgSF2", "space_group": "Cmcm", "property": "refractive index and optical absorption", "method": {"name": "r²SCAN by independent particles, moved to HSE06's gap, without excitons, local fields, phonons or spin–orbit coupling", "program": "dft", "known_error": "In our tests on 54 crystals with direct gaps over 1.2 eV, it missed the refractive index measured below the gap by 3% on average, while Abbe numbers were about a quarter too high, and absorption near the edge was often only half the measured."}, "notes": ["If p, d or f levels of Hg form a band edge, spin–orbit coupling mixes them, which can brighten a weak or forbidden transition, though not one that parity forbids, and can shrink the spread between polarisations.", "The onsets share the error of HSE06's gap. In our tests on 80 compounds of Cu or Ag, HSE06 missed the measured gap by 0.35 eV on average, and was usually too narrow.", "The remaining notes are on the crystal's structure and ground state.", "r²SCAN puts Cu's and Ag's filled d levels too high, so such a compound's gap is typically 1 to 2 eV too narrow, and can close."], "structure": {"cell": {"a": 12.905, "b": 5.651, "c": 6.261}, "sites": [["Ag", "8g", 0.182, 0.4123, 0.25], ["Hg", "4a", 0, 0, 0], ["S", "4c", 0, 0.3199, 0.25], ["F", "8g", 0.1551, 0.8454, 0.25]], "relaxed_in": "r²SCAN", "starting_structure": "a calculated one, made by putting other elements into a structure from the Materials Project or the Crystallography Open Database and relaxing it with the learned potential PET-OMat"}, "values": {"refractive_index_at_long_wavelengths": 2.15, "electronic_permittivity": 4.61, "refractive_index_at_589_nm": 2.24, "refractive_index_at_589_nm_by_polarisation": {"along a": 2.22, "along b": 2.26, "along c": 2.25}, "birefringence_at_long_wavelengths": 0.029, "birefringence_at_589_nm": 0.037, "abbe_number": null, "onset_of_direct_absorption_at_1_per_μm_eV": 3.04, "onset_above_band_gap_eV": 0.84, "onset_of_direct_absorption_at_10_per_μm_eV": 3.92, "direct_absorption_at_589_nm_per_μm": 0, "efficiency_of_an_ideal_solar_cell_0.5_μm_thick_by_direct_absorption_percent": 2.7}, "ground_state": {"method": "r²SCAN", "program": "dft", "energy_above_hull_meV_per_atom": 38, "magnetic_order": "none"}, "notes_on_the_results": {"notes": ["Every transition is moved up by 0.92 eV, which makes the least direct gap 2.51 eV, as in HSE06. The band gap in HSE06 is 2.20 eV, and without phonons nothing is absorbed between the two.", "The transition across r²SCAN's least direct gap, at Γ, is forbidden or nearly so: its Kane energy 2|p|²/m is under 0.01 eV. The first transition at that point whose mean Kane energy is 1 eV or more lies 2.25 eV higher.", "Direct absorption that is under 1 per μm, but can still matter in a thick piece, begins at the least direct gap of 2.51 eV.", "Some polarisation reaches 1 per μm at 2.99 eV, and at 3.42 eV all of them do, a spread of 0.43 eV. By axis, it is first reached at 3.30 eV along a, 2.99 eV along b and 3.42 eV along c.", "Up to 10 eV, the mean ε₂, smoothed by 0.1 eV, has peaks of 5.4 at 5.0 eV and 5.5 at 6.6 eV.", "The mean index rises by 0.0841 from 656 to 486 nm, for an Abbe number of 14.8, which doesn't count, since the crystal absorbs at or near those wavelengths.", "Sunlight (AM1.5G) offers 10.7 mA/cm² above the band gap of 2.20 eV, of which a film 500 nm thick on a mirror, with no reflection at its front, absorbs 1.6 by direct transitions. With only the radiative loss of a perfect absorber with that gap, a film's efficiency would be 2.7%. With so indirect a gap a real film also absorbs with a phonon's help, as silicon does, and could be far more efficient."]}, "run_times": {"this_property": ["HSE06 single point with band energies (12 atoms, 90 k-points, bands at 3 k-points): 35 s on 16 vCPUs (Intel Xeon).", "r²SCAN single point with independent-particle optics (12 atoms, 96 k-points, 48-point k-mesh for the optics, 123 bands, k·p interpolation between the k-points): 65 s on 4 vCPUs (Intel Xeon).", "r²SCAN single point with independent-particle optics (12 atoms, 96 k-points, 1 k-point for the optics, 20 empty bands): 21 s on 4 vCPUs (Intel Xeon).", "Together these used 15 vCPU-minutes."]}}